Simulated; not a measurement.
{"formula": "Ag2In2TeSe3", "space_group": "C2", "property": "point defect", "of": {"defect": "Se vacancy", "site": ["Se", "2b", 0, 0.7603, 0.5]}, "method": {"name": "DD-RSH-CAM supercell at one k-point, with the atoms held where r²SCAN+rVV10 left them after a search in PBEsol, and corrected for its size", "program": "VASP 6.6.1, with our DFT code for the band gap and the permittivities, and pydefect 0.10.1 for the correction", "known_error": "Seven anion vacancies' levels were 0.2 eV from measured ones on average."}, "notes": ["Those differ slightly, which adds to the error of any difference between the runs, and can by itself fail a check.", "Charges from +2 to −2 were calculated, in a supercell of 48 atoms whose images lie 11.5 Å apart. There, at one mean-value k-point, away from Γ, VASP relaxed 14 defect structures with PBEsol, and then, with r²SCAN+rVV10, the best at each charge that the defect held. A relaxation stops, often at its first step in the second functional, once it is predicted to gain under 4 meV more in the first or 8 meV in the second, and that gain is counted. One that runs out of steps may have up to 50 meV left. The size correction (after Kumagai and Oba) uses a static permittivity of 10.2 to 10.9 by axis, from our DFT code's perturbation theory with r²SCAN. That functional gives this crystal a direct gap of only 0.44 eV, so the permittivity is a rough one, from a coarse k-mesh that avoids the points of high symmetry. Of two sites it is on the one that is lowest at a charge of +2, by 0.07 eV in PBEsol. Its other charges were started only there, and on another site its levels may differ.", "Only the nearest neighbours are listed, so longer bonds may be left out.", "The remaining notes are on the crystal's structure and ground state.", "r²SCAN+rVV10 puts Cu's and Ag's filled d levels too high, so such a compound's gap is typically 0.6 to 1.1 eV too narrow, and can close."], "caution": "Some of these results are doubtful; see the notes after them.", "values": {"host_band_gap_eV": 1.26, "stable_charges": [2, 0, -1], "further_charges_may_be_stable": true, "transition_levels": [{"charges": "+2/0", "above_valence_band_eV": 0.41, "below_conduction_band_eV": 0.85}, {"charges": "0/-1", "above_valence_band_eV": 1.18, "below_conduction_band_eV": 0.08}]}, "structure": {"cell": {"a": 13.485, "b": 6.165, "c": 6.248, "beta": 116.81}, "sites": [["Ag", "4c", 0.1331, 0, 0.8679], ["In", "4c", 0.1272, 0.5196, 0.3848], ["Te", "2a", 0, 0.2526, 0], ["Se", "2b", 0, 0.7603, 0.5], ["Se", "4c", 0.2507, 0.2659, 0.7412]], "relaxed_in": "r²SCAN+rVV10", "starting_structure": "a calculated one from the Open Quantum Materials Database"}, "ground_state": {"method": "r²SCAN+rVV10", "program": "our DFT code", "energy_above_hull_meV_per_atom": 8, "magnetic_order": "none"}, "notes_on_the_results": {"notes": ["VASP then ran DD-RSH-CAM on five of the defect's structures and on the perfect cell, with the atoms held. Those are the states that were stable in r²SCAN or might become so, and the hybrid hasn't tested any other charge. The valence-band top is the perfect cell's highest level, moved by r²SCAN's step from its k-point to the true top, and the gap of 1.3 eV is DD-RSH-CAM's by our DFT code. These values leave out spin–orbit coupling, which narrows the ground state's gap by 0.08 eV. DD-RSH-CAM's share of exact exchange falls from 100% at short range to 11% at long range, which is the inverse of the crystal's electronic permittivity, and is half way between at 0.4 Å.", "As the Fermi level rises through the gap, the defect's charge goes from +2 to 0, then −1. (+2/0) lies 0.41 eV above the valence-band top and 0.85 eV below the conduction-band bottom. It takes more than one electron at once, and there the charge +1 lies at most 0.41 eV higher (which is what a free hole adds to the charge of 0), so the size of any negative U isn't known. (0/−1) lies 1.18 eV above the valence-band top and 0.08 eV below the conduction-band bottom.", "Counting from the valence-band top, the study from r²SCAN+rVV10's energies, in HSE06's gap of 0.9 eV, has (+2/0) at 0.06 eV. That puts (+2/0) 0.87 eV below HSE06's conduction-band bottom.", "At a charge of +2, one In atom nearby moves 1.0 Å away from the site, and then has 2 Se at 2.53 to 2.57 Å, 1 Te at 2.73 Å and 1 Ag at 3.08 Å, while one other In atom moves 1.0 Å away from the site. At a charge of 0, its 2 nearest In (at first 2.60 Å away) move about 0.55 Å inwards, and its 2 nearest Ag (at first 2.64 Å away) move about 0.9 Å inwards. At a charge of −1, with one unpaired electron and 55% of the atoms' spin on two In and two Se, its 2 nearest In (at first 2.60 Å away) move about 0.5 Å inwards, and its 2 nearest Ag (at first 2.64 Å away) move about 0.9 Å inwards.", "The level (0/−1) lies so near the conduction-band bottom that the charge −1 may not be stable."]}, "run_times": {"this_property": ["Our DFT code, r²SCAN DFPT permittivity and Born charges with their ground state (8 atoms, 180 k-points, further k-points of its own for the field's response): 4.2 min on 16 vCPUs (AMD EPYC).", "Our DFT code, RPA@r²SCAN dielectric matrix at one q-point with its ground state (8 atoms, 4 k-points, 967 empty bands, 150 eV screening cutoff): 25 s on 16 vCPUs (AMD EPYC).", "Our DFT code, DD-RSH-CAM single point (8 atoms, 75 k-points): 3.1 min on 16 vCPUs (AMD EPYC).", "Our DFT code, DD-RSH-CAM's screened stand-in single point with band energies (8 atoms, 75 k-points, bands at 1 k-point): 2.9 min on 16 vCPUs (AMD EPYC).", "Our DFT code, r²SCAN single point, 2 runs (8 atoms): 10 s (36 k-points) and 22 s (180 k-points) on 4 vCPUs (AMD EPYC).", "Our DFT code, r²SCAN single point with band energies (8 atoms, 96 k-points, bands at 180 k-points): 14 s on 16 vCPUs (AMD EPYC).", "Our DFT code, r²SCAN single point with band energies, 3 runs (8 atoms, 96 k-points): from 13 s (bands at 6 k-points) to 16 s (bands at 15 k-points) on 4 vCPUs (AMD EPYC), summing to 43 s.", "Our DFT code, HSE06 single point with band energies (8 atoms, 75 k-points, bands at 1 k-point): 2.5 min on 16 vCPUs (AMD EPYC).", "Our DFT code, HSE06 single point (8 atoms, 75 k-points): 1.9 min on 16 vCPUs (AMD EPYC).", "Our DFT code, r²SCAN single point with band energies (8 atoms, 75 k-points, bands at 4 k-points): 13 s on 4 vCPUs (AMD EPYC).", "Our DFT code, r²SCAN DFPT permittivity and Born charges with their ground state (8 atoms, 32 k-points): 1.9 min on 16 vCPUs (AMD EPYC).", "Our DFT code, r²SCAN DFPT Γ-point phonons with their ground state (8 atoms, 32 k-points): 12 min on 16 vCPUs (AMD EPYC).", "pydefect, finite-size charge corrections, 20 runs: 2 to 3 s each on 4 vCPUs (AMD EPYC), summing to 44 s.", "Its runs, timed or not, include those on the perfect crystal, and the semilocal search for the defect's structures."]}}